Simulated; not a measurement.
{"formula": "Pd4SbAs", "space_group": "Cmc2_1", "property": "electric field gradients and quadrupole couplings", "method": {"name": "r²SCAN", "program": "dft", "known_error": "In our tests on 74 crystals, 83 quadrupole couplings of various elements lay typically 10% from the measured ones, and within 25% four times in five, though small ones can be far off."}, "notes": ["The gradients are for atoms at rest. Vzz is the tensor's principal value of largest size. A coupling is the size of eQVzz/h, for the isotope's tabulated quadrupole moment Q (Stone, IAEA, INDC(NDS)-0833, 2021). A site's number counts its element's sites in the structure's order.", "Spin–orbit coupling is left out, which can move the gradients at and beside Sb. In our tests it moved some heavy elements' by next to nothing, and Bi's in Bi₂Se₃ by over half."], "caution": "Some of these results are doubtful; see the notes after them.", "structure": {"cell": {"a": 3.33, "b": 17.499, "c": 6.825}, "sites": [["Pd", "4a", 0, 0.0382, 0], ["Pd", "4a", 0, 0.1781, 0.4019], ["Pd", "4a", 0, 0.3258, 0.5434], ["Pd", "4a", 0, 0.4093, 0.1827], ["Sb", "4a", 0, 0.4402, 0.8069], ["As", "4a", 0, 0.2065, 0.7756]], "relaxed_in": "r²SCAN", "starting_structure": "a calculated one from the Open Quantum Materials Database"}, "values": {"sites": {"Pd1": {"Vzz_1e21_V_per_m2": null}, "Pd2": {"Vzz_1e21_V_per_m2": null}, "Pd3": {"Vzz_1e21_V_per_m2": null}, "Pd4": {"Vzz_1e21_V_per_m2": null}, "Sb": {"Vzz_1e21_V_per_m2": 14.7, "asymmetry": 0.15, "isotope": "121Sb", "quadrupole_coupling_size_MHz": 193, "highest_NQR_line_MHz": 57.6}, "As": {"Vzz_1e21_V_per_m2": -4.76, "asymmetry": 0.97, "Vzz_axis": "at 42° to its shortest bond (to Pd)", "isotope": "75As", "quadrupole_coupling_size_MHz": 35.8, "highest_NQR_line_MHz": 20.5}}}, "ground_state": {"method": "r²SCAN", "program": "dft", "energy_above_hull_meV_per_atom": 31, "magnetic_order": "none"}, "notes_on_the_results": {"notes": ["In 10²¹ V/m², Vzz comes out as −3.71 (asymmetry 0.64) at Pd1, −1.44 (asymmetry 0.77) at Pd2, −4.61 (asymmetry 0.05) at Pd3 and +3.14 (asymmetry 0.30) at Pd4. That isn't given as a value, since it's what is left of large parts that cancel, on which our codes have disagreed.", "By Löwdin's projections, As's p orbital along the axis of Vzz holds 1.20 electrons, and the two across it 1.13 each on average. These counts move charge from anions to cations, so they compare only between sites with like neighbours, and to about 0.03 electron. In our tests an imbalance of under 0.2 electron followed the gradient poorly.", "At Sb, a coarser mesh of k-points may change the gradient by up to a quarter, or by 0.04 × 10²¹ V/m² where it is small.", "Where the asymmetry is near 1, Vzz's sign and axis say little.", "The remaining notes are on the crystal's structure and ground state.", "Another structure of this formula, one from OQMD in space group Cmc2_1 too but with its atoms arranged differently, lies 30 meV per atom below the crystal."]}, "run_times": {"this_property": ["r²SCAN single point with electric field gradients (12 atoms, 960 k-points): 40 s on 16 vCPUs (Intel Xeon).", "r²SCAN single point with electric field gradients (12 atoms, 450 k-points): 1.8 min on 4 vCPUs (Intel Xeon).", "r²SCAN single point (12 atoms, 450 k-points): 2.3 min on 4 vCPUs (Intel Xeon).", "Together these used 27 vCPU-minutes."]}}